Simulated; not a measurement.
{"formula": "Mg4PdAg5", "space_group": "C2/m", "property": "electric field gradients and quadrupole couplings", "method": {"name": "r²SCAN", "program": "our DFT code", "known_error": "In our tests on 74 crystals, 83 quadrupole couplings of various elements lay typically 10% from the measured ones, and within 25% four times in five, though small ones can be far off."}, "notes": ["The gradients are for atoms at rest. Vzz is the tensor's principal value of largest size. A coupling is the size of eQVzz/h, for the isotope's tabulated quadrupole moment Q (Stone, IAEA, INDC(NDS)-0833, 2021). A site's number counts its element's sites in the structure's order.", "The gradient at Pd is what is left of large parts that cancel. In our repeats of gradients over 0.3 × 10²¹ V/m² that passed our other checks, our DFT code's and VASP's sizes differed by over a quarter at 3 of 36 sites of Pd and 12 of 55 of Pt."], "caution": "Some of these results are doubtful; see the notes after them.", "structure": {"cell": {"a": 14.188, "b": 4.518, "c": 5.699, "beta": 108.06}, "sites": [["Mg", "4i", 0.1932, 0, 0.2936], ["Mg", "4i", 0.4074, 0, 0.1089], ["Pd", "2a", 0, 0, 0], ["Ag", "2c", 0, 0, 0.5], ["Ag", "4i", 0.2021, 0, 0.8037], ["Ag", "4i", 0.3958, 0, 0.5992]], "relaxed_in": "r²SCAN", "starting_structure": "a calculated one from the Alexandria database"}, "values": {"sites": {"Mg1": {"Vzz_1e21_V_per_m2": 0.25, "asymmetry": 0.98, "isotope": "25Mg", "quadrupole_coupling_size_MHz": 1.19, "highest_NQR_line_MHz": 0.315}, "Mg2": {"Vzz_1e21_V_per_m2": 0.31, "asymmetry": 0.8, "Vzz_axis": "at 50° to its shortest bond (to Ag)", "isotope": "25Mg", "quadrupole_coupling_size_MHz": 1.47, "highest_NQR_line_MHz": 0.403}, "Pd": {"Vzz_1e21_V_per_m2": -5.77, "asymmetry": 0.08, "isotope": "105Pd", "quadrupole_coupling_size_MHz": 92.0, "highest_NQR_line_MHz": 27.6}, "Ag1": {"Vzz_1e21_V_per_m2": -4.36, "asymmetry": 0.25}, "Ag2": {"Vzz_1e21_V_per_m2": -1.77, "asymmetry": 0.16}, "Ag3": {"Vzz_1e21_V_per_m2": -2.56, "asymmetry": 0.43}}}, "ground_state": {"method": "r²SCAN", "program": "our DFT code", "energy_above_hull_meV_per_atom": 32, "magnetic_order": "none"}, "notes_on_the_results": {"notes": ["At Mg1, a coarser mesh of k-points changes the gradient by 8%.", "At Mg2, a coarser mesh of k-points changes the gradient by 7%.", "At Pd, Ag1, Ag2 and Ag3, a coarser mesh of k-points may change the gradient by up to a quarter, or by 0.04 × 10²¹ V/m² where it is small.", "Where the asymmetry is near 1, Vzz's sign and axis say little."]}, "run_times": {"this_property": ["Our DFT code, r²SCAN single point with electric field gradients, 2 runs (10 atoms): 20 s (1,125 k-points) and 40 s (2,700 k-points) on 16 vCPUs (AMD EPYC)."]}}